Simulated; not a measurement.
{"formula": "Sc4CSb2", "space_group": "I4/mmm", "property": "surface energy and work function", "of": {"face": "(1 0 1)", "terminations": ["Sc, with ScC at 0.66 Å beneath it as cut", "Sb, with Sc at 0.62 Å beneath it as cut"]}, "method": {"name": "r²SCAN on a slab", "program": "dft", "known_error": "In our r²SCAN tests on four faces of Fe and Ni, work functions were 0.25 to 1.0 eV too low, and Fe's mean surface energy matched measurement; other magnets' are untested."}, "notes": ["The slab was started in the crystal's magnetic order, and no other was tried at the face.", "The surface stress is rough: in our test on one face of a metal, it went from 0.8 to 1.9 N/m with the mesh and the thickness.", "The cut breaks 20.3 Sc–Sb (2.99 to 3.14 Å), 11.6 Sc–Sc (3.14 to 3.19 Å) and 2.9 Sc–C (2.22 Å) bonds per nm², for the two new faces together.", "The slab's two sides differ, so its energy and stress are their means, and any pair of numbers is in the order of the terminations.", "The slab is bare and stoichiometric. A learned potential (PET-OMat) chose its cut and starting positions, from which r²SCAN relaxed it, with its middle held. A reconstruction may have been missed, and no other thickness was tried.", "The values leave out spin–orbit coupling."], "caution": "The crystal's structure or ground state is in some doubt; see the notes after the results.", "values": {"mean_surface_energy_J_per_m2": 1.23, "work_function_eV": [3.14, 4.04], "mean_tensile_surface_stress_averaged_over_directions_N_per_m": 1.2, "outer_atoms_move_out_from_slab_middle_A": [{"Sc": -0.22}, {"Sb": -0.12}]}, "structure": {"cell": {"a": 4.441, "c": 14.855}, "sites": [["Sc", "4c", 0, 0.5, 0], ["Sc", "4e", 0, 0, 0.1542], ["C", "2a", 0, 0, 0], ["Sb", "4e", 0, 0, 0.3555]], "relaxed_in": "r²SCAN", "starting_structure": "a calculated one from the Open Quantum Materials Database", "slab": {"atoms": 21, "thickness_A": 12.8, "surface_cell": {"a": 4.44, "b": 8.06, "gamma": 106.0}}}, "ground_state": {"method": "r²SCAN", "program": "dft", "energy_above_hull_meV_per_atom": 0, "magnetic_order": "ferromagnetic", "kind_of_order_is_decided_in_this_method": false}, "notes_on_the_results": {"notes": ["Another cut of this face gives 1.19 J/m², as the mean of its two sides.", "The remaining notes are on the crystal's structure and ground state.", "The magnetic order is undecided, since the lowest states are too close to rank with confidence. DFT often gives a metal weak moments that the real one lacks, so this one's may not be real."]}, "run_times": {"this_property": ["The learned potential PET-OMat, first guess at the structure, which DFT may not use (7 atoms): 10 s on 4 vCPUs (AMD EPYC).", "The learned potential PET-OMat, screening and relaxations of candidate slabs, 3 runs (at most 96 atoms): from 40 s (1 face) to 2.6 min (13 faces) on 16 vCPUs (AMD EPYC), summing to 4.2 min.", "r²SCAN relaxation in a fixed cell (14 atoms, 81 k-points, spin-polarised, cell with vacuum, 4 steps): 47 s on 4 vCPUs (AMD EPYC 9R45).", "r²SCAN relaxation in a fixed cell, 4 runs (spin-polarised, cell with vacuum, 5 steps): from 4.3 min (21 atoms, 45 k-points) to 12 min (42 atoms, 25 k-points) on 16 vCPUs (Intel Xeon), summing to 28 min.", "r²SCAN single point, 2 runs (spin-polarised): 86 s (7 atoms, 1,521 k-points) and 1.7 min (14 atoms, 169 k-points, cell with vacuum) on 4 vCPUs.", "r²SCAN single point, 8 runs (spin-polarised): from 82 s (7 atoms, 1,456 k-points) to 14 min (56 atoms, 42 k-points, cell with vacuum) on 16 vCPUs (Intel Xeon), summing to 48 min.", "Together these used 22 vCPU-hours.", "These runs were for 5 cuts of its faces together."]}}